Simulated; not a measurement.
{"formula": "LaCuSe2", "space_group": "P3m1", "property": "Bader charges", "method": {"name": "r²SCAN+rVV10, with Bader's analysis of the density", "program": "our DFT code", "known_error": "In our tests on over 100 crystals, our DFT code's and VASP's mean charges of an element differed by 0.01 e in the median, and by about 0.3 e at most, in perchlorates, where our DFT code's match a calculation with all the electrons."}, "notes": ["Sites are numbered by element in the order of the structure's list, and are given only where an element's atoms differ by 0.05 e or more.", "A Bader charge is not an oxidation state: in a salt it's usually smaller, and in an alloy it also counts how the atoms share the space.", "Our own script averages the atoms' charges, and gives any maximum of the density on a bond between two like atoms of a non-metal or metalloid to those atoms.", "The remaining notes are on the crystal's structure and ground state.", "r²SCAN+rVV10 puts Cu's and Ag's filled d levels too high, so such a compound's gap is typically 0.6 to 1.1 eV too narrow, and can close."], "structure": {"cell": {"a": 4.229, "c": 6.501}, "sites": [["La", "1a", 0, 0, 0], ["Cu", "1b", "1/3", "2/3", 0.3803], ["Se", "1b", "1/3", "2/3", 0.7518], ["Se", "1c", "2/3", "1/3", 0.2847]], "relaxed_in": "r²SCAN+rVV10", "starting_structure": "a calculated one from the Alexandria database"}, "values": {"mean_charges_e": {"La": 1.77, "Cu": 0.38, "Se": -1.07}, "charges_of_unlike_sites_e": {"Se1": -1.12, "Se2": -1.02}, "mean_basin_volumes_Å3": {"La": 21.4, "Cu": 15.7, "Se": 31.8}}, "ground_state": {"method": "r²SCAN+rVV10", "program": "our DFT code", "energy_above_hull_meV_per_atom": 113, "magnetic_order": "none"}, "notes_on_the_results": {"notes": ["The remaining notes are on the crystal's structure and ground state.", "The crystal lies 113 meV per atom above another structure of this formula, a measured one (COD 1532579) in space group P2_1/c."]}, "run_times": {"this_property": ["Our DFT code, r²SCAN+rVV10 single point with Bader charges (4 atoms, 450 k-points): 19 s on 4 vCPUs (Intel Xeon)."]}}